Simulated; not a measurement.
{"formula": "Rb2PdVS4", "space_group": "Fddd", "property": "relaxed structure and formation energy", "method": {"name": "r²SCAN+rVV10", "program": "dft"}, "notes": ["A learned potential took the relaxation's first steps, and DFT finished it. No distortion of lower symmetry was looked for, except any that an order of spins or orbitals brings, so the crystal may be unstable against one.", "The hull is built from a list of measured and predicted phases of these elements, in the same method. Most of those were relaxed by a learned potential and then loosely by DFT, which in a few left the potential's cell as it was.", "In our tests the cohesive energies of 22 transition metals missed by 0.4 eV per atom on average, and a compound carries its elements' errors in proportion.", "Our list of phases has no other structure of this formula, so none was compared."], "caution": "Some of these results are doubtful; see the notes after them.", "values": {"formation_energy_eV_per_atom": -1.103, "energy_above_hull_meV_per_atom": 69, "cohesive_energy_eV_per_atom": 4.02, "band_gap_eV": 0.0, "states_at_fermi_level_per_eV_per_atom": 0.4, "unenhanced_sommerfeld_coefficient_mJ_per_K2_per_mol_of_atoms": 0.95, "density_g_per_cm3": 3.62, "volume_Å3_per_atom": 26.15, "magnetic_order": "antiferromagnetic", "kind_of_order_is_decided_in_this_method": true, "net_moment_μB_per_formula_unit": 0.0, "dimensions_of_bonding": 3, "is_polar": false, "nearest_neighbours_Å": {"V–S": 2.18, "Pd–S": 2.37, "Rb–S": 3.35}, "neighbours": {"Rb": "8 S at 3.35 to 3.60 Å", "Pd": "4 S at 2.37 Å and 2 V at 2.80 Å [PdS₄ tetrahedron, angles 98 to 119°]", "V": "4 S at 2.18 Å and 2 Pd at 2.80 Å [VS₄ tetrahedron, angles 106 to 113°]", "S": "1 V at 2.18 Å, 1 Pd at 2.37 Å (V–S–Pd 76°) and 4 Rb at 3.35 to 3.60 Å"}, "shortest_distances_of_other_pairs_Å": {"Rb–Pd": 3.96, "Rb–V": 3.96}, "lowest_mixture_of_other_formulas": [{"formula": "Rb3VS4", "space_group": "Pnma", "share_of_atoms": 0.571, "formation_energy_eV_per_atom": -1.405, "structure_is_from": "the Materials Project"}, {"formula": "Rb2Pd3S4", "space_group": "Fddd", "share_of_atoms": 0.161, "formation_energy_eV_per_atom": -0.852, "structure_is_from": "the Materials Project"}, {"formula": "PdS", "space_group": "P4_2/m", "share_of_atoms": 0.143, "formation_energy_eV_per_atom": -0.469, "structure_is_from": "the Materials Project"}, {"formula": "V3S4", "space_group": "C2/m", "share_of_atoms": 0.125, "formation_energy_eV_per_atom": -1.323, "structure_is_from": "the Materials Project"}], "energy_above_that_mixture_meV_per_atom": 69}, "structure": {"origin_choice": 2, "cell": {"a": 5.606, "b": 13.246, "c": 22.542}, "sites": [["Rb", "16g", 0.125, 0.125, 0.3009], ["Pd", "8a", 0.125, 0.125, 0.125], ["V", "8b", 0.125, 0.125, 0.625], ["S", "32h", 0.0974, 0.2754, 0.8214]], "relaxed_in": "r²SCAN+rVV10", "before_relaxation": {"source": "a calculated one from the Alexandria database", "space_group": "Fddd", "origin_choice": 2, "cell": {"a": 5.669, "b": 13.583, "c": 23.226}, "sites": [["Rb", "16g", 0.125, 0.125, 0.3014], ["Pd", "8a", 0.125, 0.125, 0.125], ["V", "8b", 0.125, 0.125, 0.625], ["S", "32h", 0.0963, 0.2789, 0.8217]]}}, "notes_on_the_results": {"notes": ["The states at the Fermi level are averaged over about 0.1 eV. Its bands overlap so little that this average may be what gives it most of them, so they and the Sommerfeld coefficient are only rough.", "Through its 4 S, Pd shares edges with 2 V. Through its 4 S, V shares edges with 2 Pd. That count leaves out Rb.", "The formation energy is relative to bcc Rb, fcc Pd (ferromagnetic in r²SCAN+rVV10, unlike the real metal; the moments lower that metal by about 10 meV per Pd atom), bcc V and orthorhombic S₈.", "Only some starts reach its moments, and DFT often gives such a metal moments that the real one lacks, so this one's may not be real.", "In its magnetic order, a distortion strains the crystal by up to 0.5% and shifts atoms by up to 0.04 Å, which is averaged out in the structure that is given.", "Any gap is under 0.05 eV, as the valence and conduction bands touch or nearly do. They are at most 0.04 eV apart."], "on_the_method": {"known_error": "On compounds with a large volume per atom in our tests, it missed measured formation enthalpies by 0.06 eV per atom and volumes by 1.7% on average. Its competing phases and elements may have used any of our builds. Put on one zero, their energies agreed within 0.13 meV per atom in nine of ten, but about one magnetic run in fifty ended in another state."}}, "run_times": {"relaxation_and_ground_state": ["The learned potential PET-OMat, first guess at the structure, which DFT may not use (16 atoms): 8 s on 4 vCPUs (Intel Xeon).", "r²SCAN+rVV10 single point, 2 runs (16 atoms): 28 s (80 k-points, light settings) and 42 s (20 k-points, spin-polarised) on 4 vCPUs (Intel Xeon).", "r²SCAN+rVV10 single point, 13 runs: from 15 s (16 atoms, 80 k-points, spin-polarised, light settings) to 4.6 min (32 atoms, 180 k-points, spin-polarised) on 16 vCPUs, summing to 11 min.", "r²SCAN+rVV10 relaxation, 2 runs (spin-polarised, 6 steps): 27 s (16 atoms, 120 k-points) and 2.4 min (32 atoms, 60 k-points) on 16 vCPUs.", "r²SCAN+rVV10 single point with band energies (32 atoms, 180 k-points, bands at 185 k-points, spin-polarised): 3.2 min on 16 vCPUs (AMD EPYC).", "Together these used 4.7 vCPU-hours."]}}